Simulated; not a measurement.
{"formula": "CsTl2SF", "space_group": "P2_1/m", "property": "band gap", "method": {"name": "HSE06, without phonons or spin–orbit coupling, but for the values that name the coupling", "program": "dft", "known_error": "In our tests on 150 semiconductors to which it gave 1 to 4 eV, HSE06 missed the measured gap by 0.3 eV on average, and was up to about 1 eV too narrow in ionic ones."}, "notes": ["The change that spin–orbit coupling makes to the gap is from HSE06 made self-consistent with it.", "In our tests on five halides of Tl or Pb, HSE06's gap with the coupling was 0.4 to 1.0 eV narrower than the measured one.", "Coordinates of k are in the reciprocal axes of the conventional cell."], "caution": "The crystal's structure or ground state is in some doubt; see the notes after the results.", "values": {"band_gap_eV": 1.52, "gap_type": "indirect", "valence_top_at": "zone-boundary point k = (0.5, 0, −0.5)", "conduction_bottom_at": "zone-boundary point k = (0.5, 0.5, −0.5)", "least_direct_gap_eV": 1.95, "least_direct_gap_at": "zone-boundary point k = (0.5, 0, −0.5)", "band_gap_with_spin_orbit_eV": 1.41, "least_direct_gap_with_spin_orbit_eV": 1.75}, "structure": {"cell": {"a": 8.064, "b": 4.101, "c": 9.296, "beta": 101.24}, "sites": [["Cs", "2e", 0.0383, 0.25, 0.3069], ["Tl", "2e", 0.5446, 0.25, 0.3481], ["Tl", "2e", 0.6942, 0.25, 0.9545], ["S", "2e", 0.3361, 0.25, 0.8357], ["F", "2e", 0.8091, 0.25, 0.5044]], "relaxed_in": "r²SCAN+rVV10", "starting_structure": "a calculated one from the Alexandria database"}, "ground_state": {"method": "r²SCAN+rVV10", "program": "dft", "energy_above_hull_meV_per_atom": 58, "band_gap_eV": 1.29, "band_gap_with_spin_orbit_eV": 1.18, "magnetic_order": "none"}, "notes_on_the_results": {"notes": ["The remaining notes are on the crystal's structure and ground state.", "The crystal's strongest bonds, judged by their lengths, formed layers before its relaxation, and now form a three-dimensional network."]}, "run_times": {"this_property": ["HSE06 single point with band energies, 2 runs (10 atoms): 6 s (12 k-points, bands at 2 k-points) and 24 s (70 k-points, bands at 6 k-points) on 16 vCPUs.", "HSE06+SOC single point with band energies (10 atoms, 12 k-points, bands at 2 k-points): 76 s on 16 vCPUs (Intel Xeon).", "Together these used 28 vCPU-minutes."]}}